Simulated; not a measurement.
{"formula": "SrZnTi2O6", "space_group": "C2/c", "property": "electronic permittivity and Born charges", "method": {"name": "HSE06 perturbation theory, with the ions held, on the structure from r²SCAN", "program": "dft", "known_error": "In our tests of HSE06 on 19 crystals without moments, the electronic permittivity was typically 2% from the measured one, and at worst 35% too low."}, "notes": ["The indices and the reflectance, at normal incidence, hold well below the gap and above the vibrations, and the polarisability is by Clausius and Mossotti's relation. A single permittivity is a mean over directions, and the single index and the reflectance follow from the mean electronic permittivity. The principal indices are listed lowest first, and the birefringence is their spread.", "Tensors have x along a and y in the plane of a and b, and a Born tensor is that of the atom at its site's listed position, with a row for each direction of the field. An element's sites are numbered in the structure's order.", "The structure's stability wasn't tested in HSE06.", "The remaining notes are on the crystal's structure and ground state.", "In a wide-gap oxide of Ti, V, Nb, Ta, Mo or W, the gap in r²SCAN is typically 0 to 15% below the measured edge of absorption, by our tests."], "values": {"electronic_permittivity": 3.5, "refractive_index": 1.87, "principal_refractive_indices": [1.851, 1.859, 1.9], "birefringence": 0.049, "reflectance_below_the_gap": 0.092, "electronic_polarisability_Å3_per_formula_unit": 15.7, "electronic_permittivity_tensor": [[3.5, 0, 0.07], [0, 3.43, 0], [0.07, 0, 3.57]], "born_charges_e": [{"site": "Sr", "mean": 2.67, "tensor": [[2.38, 0, 0.1], [0, 2.9, 0], [0.07, 0, 2.72]]}, {"site": "Zn", "mean": 2.28, "tensor": [[2.29, 0, -0.05], [0, 2.32, 0], [0.21, 0, 2.24]]}, {"site": "Ti", "mean": 4.29, "tensor": [[4.58, 0.19, 0.24], [-0.51, 3.83, 0.24], [0.08, -0.1, 4.46]]}, {"site": "O1", "mean": -2.02, "tensor": [[-1.21, -0.53, -0.14], [-0.3, -3.1, -0.87], [-0.08, -0.94, -1.75]]}, {"site": "O2", "mean": -2.38, "tensor": [[-2.26, 0.35, 0.7], [0.47, -1.71, -1.36], [0.82, -1.48, -3.19]]}, {"site": "O3", "mean": -2.36, "tensor": [[-3.45, 0.16, -0.83], [0.41, -1.63, 0.12], [-0.96, 0.12, -2.0]]}]}, "structure": {"cell": {"a": 9.247, "b": 11.028, "c": 6.262, "beta": 114.74}, "sites": [["Sr", "4e", 0, 0.1061, 0.25], ["Zn", "4e", 0, 0.7973, 0.25], ["Ti", "8f", 0.146, 0.4212, 0.1734], ["O", "8f", 0.0958, 0.2713, 0.06], ["O", "8f", 0.1181, 0.4558, 0.4535], ["O", "8f", 0.1379, 0.0808, 0.6889]], "relaxed_in": "r²SCAN", "starting_structure": "a calculated one from the Alexandria database"}, "ground_state": {"method": "r²SCAN", "program": "dft", "energy_above_hull_meV_per_atom": 69, "magnetic_order": "none"}, "run_times": {"this_property": ["HSE06 single point (20 atoms, 12 k-points): 17 s on 16 vCPUs (Intel Xeon).", "HSE06 DFPT permittivity and Born charges with their ground state (20 atoms, 12 k-points, further k-points of its own for the field's response): 2.0 min on 16 vCPUs (Intel Xeon).", "Together these used 37 vCPU-minutes."]}}